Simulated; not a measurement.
{"formula": "Ag2CdSiTe2Se2", "space_group": "Fmm2", "property": "Seebeck coefficient against doping and temperature", "of": {"carriers": "holes"}, "method": {"name": "Boltzmann equation at a constant relaxation time, on HSE06's bands with spin–orbit coupling, as our own script fitted them to its levels and r²SCAN's", "program": "The DFT code and BoltzTraP2 26.3.1", "known_error": "In our tests on 16 doped crystals with gaps under 1 eV in r²SCAN, it missed 66 measured coefficients by 20 μV/K in the median, and nine in ten by under 70."}, "notes": ["BoltzTraP2 interpolated the bands from 320 k-points that symmetry leaves distinct, and misses further points near the edges by about 1 meV.", "Each mass is that of one parabolic band with as many holes and the same conductivity or Seebeck coefficient. Those are of the holes alone, and count the undoped crystal's own among them.", "The values without an axis are for grains of all orientations side by side.", "While one sign of carrier conducts, the coefficient depends on how the relaxation time changes with energy, and not on its length. The second set of values has scattering in proportion to the density of states, which in doped crystals missed measurements by more, nearly always falling short, and sometimes had the wrong sign.", "Doping only moves the Fermi level in the static crystal's bands, which is crude at 10²¹ per cm³. Phonon drag and polarons are left out, and whether the crystal can be so doped or so heated isn't calculated.", "The remaining notes are on the crystal's structure and ground state.", "r²SCAN+rVV10 puts Cu's and Ag's filled d levels too high, so such a compound's gap is typically 0.6 to 1.1 eV too narrow, and can close."], "caution": "Some of these results are doubtful; see the notes after them.", "structure": {"cell": {"a": 8.439, "b": 8.712, "c": 12.215}, "sites": [["Ag", "8b", 0.25, 0.25, 0], ["Cd", "4a", 0, 0, 0.2311], ["Si", "4a", 0, 0, 0.7289], ["Te", "8c", 0, 0.2275, 0.8553], ["Se", "8d", 0.2205, 0, 0.6175]], "relaxed_in": "r²SCAN+rVV10", "starting_structure": "a calculated one from the Open Quantum Materials Database"}, "values": {"net_doping_per_cm3": [1e+18, 1e+19, 1e+20, 1e+21], "seebeck_coefficient_microvolt_per_K": {"300 K": [508, 316, 159, 52], "600 K": [637, 440, 252, 89], "900 K": [614, 493, 299, 116]}, "seebeck_coefficient_with_scattering_by_density_of_states_microvolt_per_K": {"300 K": [410, 219, 70, 48], "600 K": [533, 339, 163, 70], "900 K": [-209, 393, 229, 90]}, "seebeck_coefficient_by_axis_microvolt_per_K": {"a": {"300 K": [514, 322, 164, 54], "600 K": [643, 446, 258, 91], "900 K": [661, 497, 302, 116]}, "b": {"300 K": [481, 288, 128, 23], "600 K": [592, 395, 208, 59], "900 K": [421, 452, 262, 102]}, "c": {"300 K": [500, 310, 160, 52], "600 K": [634, 438, 251, 93], "900 K": [406, 494, 303, 127]}}, "conductivity_over_relaxation_time_1e18_per_ohm_m_s": {"300 K": [0.05, 0.5, 4.7, 37], "600 K": [0.043, 0.43, 4.2, 35], "900 K": [0.041, 0.38, 3.8, 33]}, "conductivity_over_relaxation_time_by_axis_1e18_per_ohm_m_s": {"a": {"300 K": [0.12, 1.2, 11, 96], "600 K": [0.11, 1.1, 10, 91], "900 K": [0.1, 0.97, 9.5, 84]}, "b": {"300 K": [0.023, 0.23, 1.9, 7.7], "600 K": [0.015, 0.15, 1.3, 7.1], "900 K": [0.013, 0.11, 1.0, 6.6]}, "c": {"300 K": [0.011, 0.1, 0.98, 7.4], "600 K": [0.009, 0.089, 0.86, 7.1], "900 K": [0.01, 0.08, 0.78, 6.9]}}, "undoped_seebeck_coefficient_microvolt_per_K": {"600 K": -448, "900 K": -298}, "undoped_seebeck_coefficient_with_scattering_by_density_of_states_microvolt_per_K": {"600 K": -755, "900 K": -494}, "undoped_seebeck_coefficient_by_axis_microvolt_per_K": {"a": {"600 K": -123, "900 K": -60}, "b": {"600 K": -682, "900 K": -485}, "c": {"600 K": -730, "900 K": -504}}, "undoped_conductivity_over_relaxation_time_1e18_per_ohm_m_s": {"600 K": 0.00064, "900 K": 0.023}, "undoped_conductivity_over_relaxation_time_by_axis_1e18_per_ohm_m_s": {"a": {"600 K": 0.00084, "900 K": 0.031}, "b": {"600 K": 0.00056, "900 K": 0.02}, "c": {"600 K": 0.0005, "900 K": 0.018}}, "undoped_carriers_of_each_sign_per_cm3": {"600 K": 2800000000000000.0, "900 K": 1.2e+17}, "fermi_level_below_the_valence_band_top_eV": {"300 K": [-0.08, -0.02, 0.07, 0.22], "600 K": [-0.23, -0.11, 0.02, 0.21], "900 K": [-0.41, -0.24, -0.05, 0.19]}, "conductivity_mass_in_electron_masses": {"300 K": [0.57, 0.57, 0.6, 0.76], "600 K": [0.65, 0.65, 0.67, 0.81], "900 K": [0.73, 0.73, 0.75, 0.87]}, "seebeck_mass_in_electron_masses": {"300 K": [1.1, 1.2, 1.4, 1.8], "600 K": [1.5, 1.5, 1.6, 1.6], "900 K": [1.5, 1.6, 1.6, 1.4]}, "highest_power_factor_over_relaxation_time_1e10_W_per_m_K2_s": {"300 K": 15, "600 K": 36, "900 K": 50}, "doping_at_that_power_factor_per_cm3": {"300 K": 4e+20, "600 K": 4e+20, "900 K": 5e+20}, "seebeck_coefficient_at_that_power_factor_microvolt_per_K": {"300 K": 97, "600 K": 150, "900 K": 169}, "with_a_coefficient_of_at_least_100_microvolt_per_K": {"highest_power_factor_over_relaxation_time_1e10_W_per_m_K2_s": {"300 K": 15}, "doping_at_that_power_factor_per_cm3": {"300 K": 4e+20}, "seebeck_coefficient_at_that_power_factor_microvolt_per_K": {"300 K": 101}}, "gap_of_these_bands_eV": 0.91}, "ground_state": {"method": "r²SCAN+rVV10", "program": "dft", "energy_above_hull_meV_per_atom": 70, "magnetic_order": "none"}, "notes_on_the_results": {"notes": ["The bands are r²SCAN's, corrected by a fit to HSE06's own levels at 37 k-points. Near the edges the fit misses a point that is left out of it by about 2 meV, on average.", "The bands have a gap of 0.91 eV, against a gap of 0.45 eV in r²SCAN with spin–orbit coupling. HSE06 was made self-consistent on a thin k-mesh, which can widen a narrow gap by about 0.05 eV.", "Within 0.3 eV of their top, the valence bands have maxima at the zone-boundary point k = (1, 0, 0) (one valley) and at Γ (one valley, 0.05 eV lower). Here k is in the reciprocal axes of the conventional cell. Valleys with a barrier of under 15 meV between them count as one.", "The undoped crystal's own electrons and holes change the coefficient by 10 μV/K or more up to 10¹⁸ per cm³ at 900 K, and the second set's often at heavier doping and lower temperature too. Those values hang on the gap, and on giving electrons and holes the same relaxation time.", "The undoped values hang on the gap, and the coefficient above all on the assumption that electrons and holes have the same relaxation time. At 600 K they hold only for a perfect crystal, since a real one's defects can outnumber so few carriers. At 300 K the gap is too wide for the sums to give them.", "The highest power factor is sought among the dopings of 10¹⁷ to 10²¹ per cm³ that give the coefficient the carriers' own sign, and leave the Fermi level within 0.5 eV of the gap. At 300 K its coefficient is under 100 μV/K in size, so the carriers' own conduction of heat would leave a poor thermoelectric."]}, "run_times": {"this_property": ["r²SCAN single point, 2 runs (8 atoms): 12 s (45 k-points) and 18 s (180 k-points) on 4 vCPUs (AMD EPYC).", "r²SCAN single point with band energies (8 atoms, 96 k-points, bands at 115 k-points): 15 s on 16 vCPUs (AMD EPYC).", "r²SCAN single point with band energies (8 atoms, 96 k-points, bands at 8 k-points): 12 s on 4 vCPUs (AMD EPYC).", "r²SCAN+SOC single point with band energies, 8 runs (8 atoms, 96 k-points): from 15 s (bands at 7 k-points) to 43 s (bands at 103 k-points) on 16 vCPUs (AMD EPYC), summing to 3.8 min.", "Gaussian-process model of a hybrid's correction to the bands, 3 runs: 1 s each on 4 vCPUs (AMD EPYC), summing to 3 s.", "HSE06+SOC single point with band energies, 2 runs (8 atoms, 16 k-points, light settings): 2.0 min (bands at 12 k-points) and 2.4 min (bands at 18 k-points) on 16 vCPUs (AMD EPYC).", "BoltzTraP2, band interpolation and Boltzmann transport (8 atoms, 10 bands, 320 irreducible k-points): 14 s on 4 vCPUs (AMD EPYC).", "BoltzTraP2, band interpolation and search for valleys (8 atoms, 10 bands, 320 irreducible k-points): 10 s on 4 vCPUs (AMD EPYC).", "Together these used 2.3 vCPU-hours."]}}